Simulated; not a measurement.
{"formula": "SrTe", "space_group": "Fm-3m", "property": "relaxed structure and formation energy", "method": {"name": "r²SCAN+rVV10", "program": "dft", "known_error": "On compounds with a large volume per atom in our tests, it missed measured formation enthalpies by 0.06 eV per atom and volumes by 1.7% on average. Its competing phases and elements may have used any of our builds. Put on one zero, their energies agreed within 0.13 meV per atom in nine of ten, but about one magnetic run in fifty ended in another state."}, "notes": ["A learned potential took the relaxation's first steps, and DFT finished it. No distortion of lower symmetry was looked for, except any that an order of spins or orbitals brings, so the crystal may be unstable against one.", "The values with spin–orbit coupling rest on a further run, with no atom moved. All the others leave it out.", "The hull is built from a list of measured and predicted phases of these elements, in the same method. Most of those were relaxed by a learned potential and then loosely by DFT, which in a few left the potential's cell as it was.", "The formation energy is relative to fcc Sr (ferromagnetic in r²SCAN+rVV10, unlike the real metal; the moments lower that metal by about 8 meV per Sr atom) and trigonal Te.", "The gap in r²SCAN+rVV10 is typically 20 to 30% too narrow, by our tests.", "With spin–orbit coupling a gap in r²SCAN+rVV10 is usually too narrow, so it needn't be nearer the real one than the gap without."], "values": {"formation_energy_eV_per_atom": -2.04, "energy_above_hull_meV_per_atom": 0, "cohesive_energy_eV_per_atom": 4.26, "band_gap_eV": 2.08, "gap_is_direct": false, "least_direct_gap_eV": 2.84, "density_g_per_cm3": 4.83, "volume_Å3_per_atom": 37.03, "magnetic_order": "none", "formation_energy_with_spin_orbit_eV_per_atom": -2.032, "band_gap_with_spin_orbit_eV": 1.81, "least_direct_gap_with_spin_orbit_eV": 2.6, "dimensions_of_bonding": 3, "is_polar": false, "nearest_neighbours_Å": {"Sr–Te": 3.33}, "neighbours": {"Sr": "6 Te at 3.33 Å [SrTe₆ octahedron]", "Te": "6 Sr at 3.33 Å"}, "lowest_mixture_of_other_formulas": [{"formula": "Sr6Te5", "space_group": "C2/m", "share_of_atoms": 0.786, "formation_energy_eV_per_atom": -1.8, "structure_is_from": "Alexandria"}, {"formula": "SrTe2", "space_group": "I4/mcm", "share_of_atoms": 0.214, "formation_energy_eV_per_atom": -1.347, "structure_is_by_analogy": true}], "energy_above_that_mixture_meV_per_atom": -338}, "measured": ["The measured bulk modulus is 39.5 GPa (quoted by Pozhivatenko, Ukrainian Journal of Physics, 2020).", "Measured: cohesive energy 660 kJ/mol (heats of formation).", "Measured: density 4.83 g/cm³ (rock-salt).", "Measured: smallest direct gap 3.6 eV (optical spectroscopy)."], "structure": {"cell": {"a": 6.666}, "sites": [["Sr", "4a", 0, 0, 0], ["Te", "4b", 0.5, 0.5, 0.5]], "relaxed_in": "r²SCAN+rVV10", "before_relaxation": {"source": "a calculated one from the Materials Project", "space_group": "Fm-3m", "cell": {"a": 6.712}, "sites": [["Sr", "4a", 0, 0, 0], ["Te", "4b", 0.5, 0.5, 0.5]]}}, "notes_on_the_results": {"notes": ["Through its 6 Te, Sr shares edges with 12 Sr, and corners with 6 Sr (Sr–Te–Sr 180°).", "Learned potentials relaxed some other structures of this formula and put them higher, and DFT didn't calculate them. The nearest are in space groups P6_3/mmc and Pm-3m, and are estimated to lie about 175 and 245 meV per atom higher.", "The relaxed crystal is itself among the listed phases, one from the Materials Project, and the Materials Project or the COD lists a sample in its space group.", "No moments survive from a start with parallel spins.", "The band gap is indirect, from Γ to X. The least direct gap lies at X."]}, "run_times": {"relaxation_and_ground_state": ["r²SCAN+rVV10 single point, 2 runs (2 atoms, 5×5×5 k-mesh): 4 s and 12 s (spin-polarised) on 4 vCPUs (Intel Xeon).", "r²SCAN+rVV10 relaxation, 2 runs (2 atoms, 4 steps): 7 s (8×8×8 k-mesh) and 8 s (5×5×5 k-mesh) on 4 vCPUs (Intel Xeon Platinum 8259CL).", "r²SCAN+rVV10 single point with band energies, 3 runs (2 atoms, 5×5×5 k-mesh): from 2 s (bands at 6 k-points) to 9 s (bands at 47 k-points) on 4 vCPUs, summing to 17 s.", "r²SCAN+rVV10+SOC single point with band energies, 2 runs (2 atoms, 5×5×5 k-mesh): 4 s (with a search for the band edges over many further k-points) and 6 s (bands at 9 k-points) on 4 vCPUs.", "Together these used 3.9 vCPU-minutes."]}}